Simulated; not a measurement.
{"formula": "YCoGe2", "space_group": "Cmcm", "property": "surface energy and work function", "of": {"face": "(0 0 1)", "termination": "YCoGe2, with YCoGe2 at 2.06 Å beneath it as cut"}, "method": {"name": "r²SCAN on a slab", "program": "dft", "known_error": "In our r²SCAN tests, work functions were 0.2 eV too low on average and up to 0.7 (37 faces of 16 crystals), and five elements' mean surface energies within 21% of measurement; compounds' are untested."}, "notes": ["The slab has no spin, so any moment that Co would take up at the face is left out.", "The surface stress is rough: in our test on one face of a metal, it went from 0.8 to 1.9 N/m with the mesh and the thickness.", "The cut breaks 17.6 Y–Ge (3.09 to 3.11 Å), 11.7 Y–Co (3.14 Å), 5.9 Co–Ge (2.35 Å) and 2.9 Ge–Ge (2.54 Å) bonds per nm², for the two new faces together.", "The slab is bare and stoichiometric. A learned potential (PET-OMat) chose its cut and starting positions, from which r²SCAN relaxed it. A reconstruction may have been missed, and no other thickness was tried.", "The remaining notes are on the crystal's structure and ground state.", "r²SCAN puts the magnetic metals Cr, Fe and Co too low in energy beside many of their compounds, so one that has been made can seem unstable, most of all where that element is among its competing phases."], "values": {"surface_energy_J_per_m2": 1.22, "work_function_eV": 4.19, "tensile_surface_stress_averaged_over_directions_N_per_m": 2.5, "outer_atoms_move_out_from_slab_middle_A": {"Y": -0.21, "Co": 0.0, "Ge": {"least": 0.03, "greatest": 0.15}}}, "structure": {"cell": {"a": 4.137, "b": 16.461, "c": 4.114}, "sites": [["Y", "4c", 0, 0.1101, 0.25], ["Co", "4c", 0, 0.3188, 0.25], ["Ge", "4c", 0, 0.4547, 0.25], ["Ge", "4c", 0, 0.7496, 0.25]], "relaxed_in": "r²SCAN", "starting_structure": "a calculated one from the Materials Project", "slab": {"atoms": 24, "thickness_A": 12.3, "surface_cell": {"a": 4.14, "b": 8.49, "gamma": 75.9}}}, "ground_state": {"method": "r²SCAN", "program": "dft", "energy_above_hull_meV_per_atom": 7, "magnetic_order": "none"}, "run_times": {"this_property": ["The learned potential PET-OMat, first guess at the structure, which DFT may not use (8 atoms): 7 s on 4 vCPUs (Intel Xeon).", "The learned potential PET-OMat, screening and relaxations of candidate slabs, 3 runs (at most 112 atoms): from 19 s (1 face) to 3.4 min (13 faces) on 16 vCPUs, summing to 4.0 min.", "r²SCAN relaxation in a fixed cell, 3 runs (cell with vacuum): from 22 s (16 atoms, 81 k-points, 5 steps) to 56 s (32 atoms, 28 k-points, 6 steps) on 16 vCPUs (AMD EPYC), summing to 2.1 min.", "r²SCAN single point, 6 runs: from 20 s (8 atoms, 1,568 k-points) to 78 s (8 atoms, 1,560 k-points) on 16 vCPUs, summing to 4.4 min.", "Together these used 2.8 vCPU-hours.", "These runs were for 3 cuts of its faces together."]}}